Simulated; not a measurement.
{"material": "amorphous SiO₂/largely crystalline HfO₂ with an oxide layer of 75% C and 25% La", "family": "dipole layers between amorphous silica and largely crystalline hafnia", "design": {"dopant": "La", "codopant": "C", "share": 75}, "added_cations_1e14_per_cm2": {"C": 5.44, "La": 1.81}, "method": "Learned potentials made this structure. NEP89 quenched the two films, and PET-MAD relaxed them, and then, with every mass set to 25 u, melted the middle of the stack at 5000 K, held it at 3200 K for 4.5 ps, cooled it to 1400 K in 9 ps and then to 100 K, and relaxed it. r²SCAN at 500 eV (PAW, Γ point, dipole correction) then relaxed it for up to 12 steps, towards 0.12 eV/Å. Atoms tagged 0 stayed where the potentials put them, and those tagged 2 moved as one body. The undoped stacks' and crystalline oxides' values were calculated beforehand in the DFT code, with the same PAW files. A threshold shift is the vacuum step of a blank, which is the same stack with a layer of HfO₂, less this stack's. In trials with C alone, no chain of bonds joined the silica to the hafnia in 12 of 16 cells. The shift of such a cell is that of two separate faces with the oxide between them, and not of a bonded gate stack. About half of the carbon was free CO₂.", "check_against_measurements": "This method missed its check: for six elements, differences between mean shifts were 0.32 V off, where 0.25 was allowed and predicting no change gives 0.44. That supports a large change's direction, and not its size. The other quantities are unchecked.", "limits": "There is no silicon channel, gate metal or fixed charge, and the layer was put at the interface by hand. The potentials have no explicit long-range electrostatics. PET-MAD's energies favour large dipoles more than r²SCAN's do, so it probably exaggerates differences between layers. The slab's free faces can set its gap. The melt's height is fixed by an assumed volume for each oxide, which the added thickness mostly repeats.", "note": "This is one small glass. Its step scatters from glass to glass by 0.6 to 1.2 V, depending on the layer, so only the mean of many is a prediction. A state's shares are as the DFT code divides it among the atoms, and another division would give other shares.", "zero_of_the_shifts": "The blank only adds HfO₂ to HfO₂, which should shift nothing, yet its vacuum step lies 0.26 ± 0.05 V from that of the stack with no layer, for an unknown cause. So the zero of these shifts is unsure by about that much, and those from the blank were mostly more negative than the measured ones.", "r2SCAN": {"vacuum_step_hafnia_less_silica_eV": -1.973, "slab_gap_eV": 4.09, "highest_filled_state_shares": {"Si": 0.0, "O": 0.95, "Hf": 0.04, "C": 0.0, "La": 0.0}, "lowest_empty_state_shares": {"Si": 0.0, "O": 0.39, "Hf": 0.61, "C": 0.0, "La": 0.0}, "threshold_shift_V": 0.041, "largest_force_left_eV_per_angstrom": 0.426, "dopants": {"C": {"effective_coordination_number": 2.32, "oxygen_bond_angstrom": 1.201, "share_of_its_oxygens_on_Si": 0.07, "share_of_its_oxygens_on_Hf": 0.43}, "La": {"effective_coordination_number": 6.09, "oxygen_bond_angstrom": 2.458, "share_of_its_oxygens_on_Si": 0.0, "share_of_its_oxygens_on_Hf": 1.0}}, "Si_O_Si_bridges": 48, "oxygens_on_one_Si": 1, "O_O_bonds": 0}, "structure_from_the_learned_potentials": {"cell_angstrom": [10.5, 10.5, 30.0], "elements": "Si O O O O Si Si O O O Si O Si O O Si Si O Si Si O O O O O O O Si O O Si O O O O O O O Si O Si Si O O Si O Si O O O O Si O O O O Si O O O Si O O Si O O Si O O Si Si Si O Hf Hf O O O O O O O O Hf O Hf O O O O O Hf O Hf O Hf O O O O O Hf Hf O O Hf Hf O O O O O Hf Hf O O O O Hf Hf O O O O Hf Hf O O O O Hf Hf O O Hf Hf O Hf Hf O O O Hf O O C O O C O O O O O O C O C C La O O La O C O O", "tags": "00000101101101110010101010110010110000110110010101101101111000011010010022122212111111222121212112212111221211122211112212211211122222211221221111111111111111111111111", "positions_angstrom": [[2.89, 8.423, 5.708], [7.888, 6.806, 6.056], [8.286, 2.009, 7.035], [9.665, 8.575, 5.56], [4.387, 8.602, 5.133], [9.37, 1.747, 12.268], [6.776, 9.222, 8.59], [4.172, 3.385, 9.691], [0.299, 4.941, 12.541], [8.072, 8.752, 7.726], [0.118, 9.658, 12.25], [0.389, 5.897, 10.088], [1.938, 3.24, 6.775], [7.31, 0.02, 9.416], [8.478, 5.994, 12.84], [9.293, 5.786, 9.794], [1.843, 8.073, 8.249], [3.144, 2.26, 6.296], [8.331, 7.417, 12.0], [1.388, 6.0, 6.25], [6.188, 2.106, 10.461], [4.971, 0.527, 5.543], [1.628, 9.006, 12.299], [1.742, 9.541, 5.351], [8.803, 4.541, 10.734], [8.966, 5.626, 8.245], [8.579, 7.103, 10.418], [9.222, 4.62, 12.316], [0.643, 9.047, 7.708], [0.4, 2.81, 6.471], [0.459, 1.129, 10.007], [2.182, 4.626, 6.012], [4.146, 8.242, 11.616], [1.532, 5.74, 20.356], [7.006, 9.18, 5.298], [5.868, 2.868, 5.987], [1.496, 6.551, 7.782], [10.315, 5.756, 5.952], [2.555, 8.046, 11.374], [6.063, 8.276, 9.712], [8.16, 8.385, 6.132], [6.85, 0.698, 10.821], [8.026, 0.956, 11.869], [10.125, 0.452, 6.08], [8.85, 5.644, 6.621], [2.055, 1.545, 10.013], [0.329, 9.528, 6.17], [2.196, 8.242, 9.8], [4.987, 1.571, 8.047], [10.214, 2.216, 10.967], [2.295, 6.501, 11.79], [9.874, 1.693, 7.052], [0.134, 10.183, 10.656], [5.782, 10.21, 11.52], [2.157, 7.042, 5.273], [6.784, 7.884, 12.204], [5.669, 8.611, 11.261], [2.095, 4.017, 10.959], [9.411, 8.56, 12.4], [5.635, 9.435, 7.463], [4.702, 1.822, 6.454], [6.578, 3.609, 8.349], [3.113, 8.473, 7.325], [1.287, 5.345, 11.324], [10.276, 0.604, 13.02], [1.97, 3.516, 8.36], [2.594, 3.075, 9.768], [10.328, 1.296, 8.537], [8.047, 4.34, 6.157], [5.499, 2.68, 9.133], [7.188, 3.207, 6.879], [5.518, 9.542, 5.85], [3.463, 2.086, 23.04], [10.462, 0.616, 24.433], [8.848, 9.213, 17.888], [6.958, 2.086, 23.044], [5.207, 4.573, 24.809], [5.213, 7.014, 24.86], [2.55, 1.95, 18.345], [5.214, 9.823, 24.806], [6.568, 5.631, 14.886], [8.721, 3.342, 21.289], [5.393, 8.763, 21.207], [3.442, 9.304, 20.549], [4.632, 0.519, 20.286], [0.003, 4.436, 20.72], [10.459, 4.614, 22.852], [10.457, 7.337, 23.047], [10.467, 9.865, 22.848], [9.771, 0.388, 19.276], [1.715, 9.82, 24.803], [7.126, 2.243, 17.752], [3.46, 4.614, 22.854], [3.661, 5.307, 20.783], [10.46, 2.088, 23.046], [6.822, 3.767, 20.665], [1.615, 8.444, 21.18], [3.46, 7.335, 23.05], [8.708, 4.573, 24.808], [1.954, 0.46, 20.702], [6.965, 7.333, 23.041], [3.15, 2.003, 20.321], [1.689, 7.386, 19.101], [10.396, 8.385, 19.128], [1.714, 1.762, 24.856], [3.463, 0.616, 24.431], [8.922, 5.123, 18.078], [8.706, 7.018, 24.867], [7.141, 9.427, 19.161], [6.957, 1.806, 19.768], [0.101, 9.972, 16.751], [3.466, 9.86, 22.849], [6.961, 5.867, 24.436], [8.709, 3.203, 23.335], [5.673, 5.533, 20.728], [4.974, 3.081, 21.256], [2.67, 9.062, 18.762], [0.4, 6.022, 17.536], [6.959, 0.618, 24.435], [8.71, 8.453, 23.332], [6.093, 8.956, 15.342], [1.708, 4.57, 24.808], [8.714, 9.826, 24.8], [8.079, 0.588, 17.254], [3.525, 3.361, 17.419], [1.71, 8.451, 23.332], [8.711, 8.904, 21.264], [1.811, 3.276, 21.212], [2.753, 2.033, 15.441], [5.208, 1.766, 24.862], [5.209, 3.205, 23.334], [5.213, 8.451, 23.333], [1.704, 7.012, 24.862], [6.961, 9.863, 22.851], [10.456, 5.866, 24.438], [6.572, 10.463, 20.688], [3.718, 4.051, 19.217], [1.711, 3.204, 23.332], [3.457, 5.865, 24.439], [9.069, 5.697, 20.074], [8.708, 1.766, 24.862], [6.962, 4.611, 22.853], [0.036, 9.745, 20.684], [3.972, 4.682, 15.396], [10.323, 3.727, 18.899], [7.654, 5.664, 15.26], [6.2, 0.7, 14.774], [3.773, 6.843, 14.593], [3.163, 1.942, 14.348], [8.952, 3.162, 13.01], [8.668, 3.285, 16.999], [2.577, 6.063, 17.539], [5.276, 2.591, 17.077], [3.557, 1.875, 13.274], [8.184, 7.107, 18.02], [6.168, 10.076, 15.059], [7.15, 4.263, 18.759], [10.237, 9.265, 15.659], [1.503, 5.416, 17.249], [7.194, 7.219, 20.155], [3.598, 7.15, 20.081], [8.735, 5.659, 15.692], [0.006, 1.757, 17.617], [9.102, 8.646, 15.888], [3.873, 5.779, 15.0], [0.418, 9.206, 14.648], [1.578, 4.241, 16.757]]}, "structure_after_r2SCAN": {"cell_angstrom": [10.5, 10.5, 30.0], "elements": "Si O O O O Si Si O O O Si O Si O O Si Si O Si Si O O O O O O O Si O O Si O O O O O O O Si O Si Si O O Si O Si O O O O Si O O O O Si O O O Si O O Si O O Si O O Si Si Si O Hf Hf O O O O O O O O Hf O Hf O O O O O Hf O Hf O Hf O O O O O Hf Hf O O Hf Hf O O O O O Hf Hf O O O O Hf Hf O O O O Hf Hf O O O O Hf Hf O O Hf Hf O Hf Hf O O O Hf O O C O O C O O O O O O C O C C La O O La O C O O", "tags": "00000101101101110010101010110010110000110110010101101101111000011010010022122212111111222121212112212111221211122211112212211211122222211221221111111111111111111111111", "positions_angstrom": [[2.89, 8.423, 5.708], [7.888, 6.806, 6.056], [8.286, 2.009, 7.035], [9.665, 8.575, 5.56], [4.387, 8.602, 5.133], [9.3, 1.78, 12.261], [6.776, 9.222, 8.59], [4.158, 3.376, 9.697], [0.242, 4.921, 12.529], [8.072, 8.752, 7.726], [0.135, 9.685, 12.434], [0.357, 5.89, 10.087], [1.938, 3.24, 6.775], [7.297, 0.021, 9.419], [8.434, 6.031, 12.82], [9.263, 5.811, 9.793], [1.843, 8.073, 8.249], [3.144, 2.26, 6.296], [8.315, 7.464, 11.983], [1.388, 6.0, 6.25], [6.184, 2.125, 10.462], [4.971, 0.527, 5.543], [1.686, 9.084, 12.262], [1.742, 9.541, 5.351], [8.738, 4.576, 10.723], [8.966, 5.626, 8.245], [8.557, 7.135, 10.404], [9.158, 4.644, 12.301], [0.643, 9.047, 7.708], [0.4, 2.81, 6.471], [0.409, 1.137, 10.044], [2.182, 4.626, 6.012], [4.146, 8.177, 11.606], [1.681, 5.386, 20.122], [7.006, 9.18, 5.298], [5.868, 2.868, 5.987], [1.496, 6.551, 7.782], [10.315, 5.756, 5.952], [2.544, 8.06, 11.369], [6.056, 8.267, 9.698], [8.16, 8.385, 6.132], [6.816, 0.701, 10.815], [7.974, 0.945, 11.886], [10.125, 0.452, 6.08], [8.85, 5.644, 6.621], [2.003, 1.58, 10.056], [0.329, 9.528, 6.17], [2.196, 8.234, 9.793], [4.987, 1.571, 8.047], [10.128, 2.255, 10.951], [2.206, 6.539, 11.824], [9.874, 1.693, 7.052], [0.103, 10.238, 10.781], [5.707, 10.222, 11.464], [2.157, 7.042, 5.273], [6.774, 7.94, 12.199], [5.644, 8.618, 11.237], [2.1, 4.061, 10.961], [9.389, 8.59, 12.385], [5.635, 9.435, 7.463], [4.702, 1.822, 6.454], [6.578, 3.609, 8.349], [3.113, 8.473, 7.325], [1.243, 5.357, 11.332], [10.228, 0.715, 13.084], [1.97, 3.516, 8.36], [2.573, 3.087, 9.78], [10.328, 1.296, 8.537], [8.047, 4.34, 6.157], [5.49, 2.685, 9.132], [7.188, 3.207, 6.879], [5.518, 9.542, 5.85], [3.607, 1.728, 22.778], [10.606, 0.258, 24.172], [8.969, 8.962, 17.66], [7.102, 1.728, 22.783], [5.351, 4.215, 24.548], [5.357, 6.656, 24.599], [2.647, 1.685, 18.054], [5.358, 9.465, 24.545], [6.596, 5.965, 14.983], [8.868, 3.002, 21.021], [5.54, 8.448, 20.933], [3.581, 8.948, 20.248], [4.746, 0.183, 19.974], [0.138, 4.101, 20.466], [10.603, 4.256, 22.591], [10.601, 6.979, 22.786], [10.611, 9.507, 22.587], [9.914, 0.043, 18.986], [1.859, 9.462, 24.542], [7.24, 2.025, 17.488], [3.604, 4.256, 22.593], [3.808, 4.956, 20.547], [10.604, 1.73, 22.785], [6.958, 3.443, 20.426], [1.758, 8.086, 20.896], [3.604, 6.977, 22.789], [8.852, 4.215, 24.547], [2.093, 0.096, 20.392], [7.108, 6.975, 22.78], [3.272, 1.668, 20.014], [1.829, 7.011, 18.851], [10.572, 8.074, 18.831], [1.858, 1.404, 24.595], [3.607, 0.258, 24.17], [9.074, 4.849, 17.828], [8.85, 6.66, 24.606], [7.28, 9.159, 18.913], [7.062, 1.513, 19.491], [0.232, 9.703, 16.446], [3.61, 9.502, 22.588], [7.105, 5.509, 24.175], [8.853, 2.845, 23.074], [5.815, 5.206, 20.501], [5.122, 2.727, 21.004], [2.853, 8.648, 18.454], [0.584, 5.717, 17.254], [7.103, 0.26, 24.174], [8.854, 8.095, 23.071], [6.177, 8.739, 15.749], [1.852, 4.212, 24.547], [8.858, 9.468, 24.539], [8.225, 0.373, 17.01], [3.624, 3.136, 17.157], [1.854, 8.093, 23.071], [8.869, 8.529, 20.993], [1.932, 2.91, 20.948], [2.845, 1.697, 15.194], [5.352, 1.408, 24.601], [5.353, 2.847, 23.073], [5.357, 8.093, 23.072], [1.848, 6.654, 24.601], [7.105, 9.505, 22.59], [10.6, 5.508, 24.177], [6.676, 10.175, 20.432], [3.878, 3.684, 19.0], [1.855, 2.846, 23.071], [3.601, 5.507, 24.178], [9.238, 5.41, 19.822], [8.852, 1.408, 24.6], [7.105, 4.253, 22.592], [0.19, 9.407, 20.401], [4.11, 4.389, 15.081], [10.463, 3.438, 18.623], [7.705, 5.742, 15.211], [6.081, 0.302, 14.695], [3.739, 6.608, 14.502], [3.12, 1.462, 14.076], [8.849, 3.196, 12.992], [8.787, 3.056, 16.724], [2.759, 5.503, 17.312], [5.384, 2.379, 16.84], [3.386, 1.24, 12.984], [8.348, 6.861, 17.762], [6.142, 9.769, 15.219], [7.31, 3.994, 18.532], [10.254, 9.155, 15.346], [1.619, 5.008, 16.96], [7.322, 6.916, 19.898], [3.744, 6.788, 19.832], [8.803, 5.467, 15.496], [0.109, 1.517, 17.273], [9.145, 8.527, 15.54], [3.923, 5.515, 14.793], [0.401, 9.233, 14.282], [1.594, 3.86, 16.412]]}, "run_times": ["melt and quench of 2 cells with the learned potential PET-MAD, 64 runs (167 atoms): 2,798 to 6,594 s each on 4 vCPUs (AMD EPYC, Intel Xeon).", "r²SCAN relaxation, 121 runs (167 atoms): 194 to 1,022 s each on 16 vCPUs (AMD EPYC, Intel Xeon).", "HSE06 single point, 4 runs (167 atoms): 457 to 934 s each on 16 vCPUs (AMD EPYC, Intel Xeon)."]}